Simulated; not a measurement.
{"material": "amorphous SiO₂/largely crystalline HfO₂ with an oxide layer of 75% Rb and 25% Ga", "family": "dipole layers between amorphous silica and largely crystalline hafnia", "design": {"dopant": "Ga", "codopant": "Rb", "share": 75}, "added_cations_1e14_per_cm2": {"Ga": 1.81, "Rb": 5.44}, "method": "Learned potentials made this structure. NEP89 quenched the two films, and PET-MAD relaxed them, and then, with every mass set to 25 u, melted the middle of the stack at 5000 K, held it at 3200 K for 4.5 ps, cooled it to 1400 K in 9 ps and then to 100 K, and relaxed it. r²SCAN at 500 eV (PAW, Γ point, dipole correction) then relaxed it for up to 12 steps, towards 0.12 eV/Å. Atoms tagged 0 stayed where the potentials put them, and those tagged 2 moved as one body. The undoped stacks' and crystalline oxides' values were calculated beforehand in the DFT code, with the same PAW files. A threshold shift is the vacuum step of a blank, which is the same stack with a layer of HfO₂, less this stack's.", "check_against_measurements": "This method missed its check: for six elements, differences between mean shifts were 0.32 V off, where 0.25 was allowed and predicting no change gives 0.44. That supports a large change's direction, and not its size. The other quantities are unchecked. No measured shift was compared for Ga. No measured shift was compared for Rb.", "limits": "There is no silicon channel, gate metal or fixed charge, and the layer was put at the interface by hand. The potentials have no explicit long-range electrostatics. PET-MAD's energies favour large dipoles more than r²SCAN's do, so it probably exaggerates differences between layers. The slab's free faces can set its gap. The melt's height is fixed by an assumed volume for each oxide, which the added thickness mostly repeats.", "note": "This is one small glass. Its step scatters from glass to glass by 0.6 to 1.2 V, depending on the layer, so only the mean of many is a prediction. A state's shares are as the DFT code divides it among the atoms, and another division would give other shares.", "zero_of_the_shifts": "The blank only adds HfO₂ to HfO₂, which should shift nothing, yet its vacuum step lies 0.26 ± 0.05 V from that of the stack with no layer, for an unknown cause. So the zero of these shifts is unsure by about that much, and those from the blank were mostly more negative than the measured ones.", "threshold_shift_of_all_cells_V": {"mean": -1.394, "standard_error": 0.114, "cells": 125, "mean_from_the_stack_with_no_layer": -1.127}, "r2SCAN": {"vacuum_step_hafnia_less_silica_eV": -2.497, "slab_gap_eV": 2.722, "highest_filled_state_shares": {"O": 0.95, "Si": 0.04, "Hf": 0.0, "Rb": 0.0, "Ga": 0.0}, "lowest_empty_state_shares": {"O": 0.4, "Si": 0.0, "Hf": 0.6, "Rb": 0.0, "Ga": 0.0}, "threshold_shift_V": 0.913, "largest_force_left_eV_per_angstrom": 0.443, "dopants": {"Ga": {"effective_coordination_number": 4.12, "oxygen_bond_angstrom": 1.885, "share_of_its_oxygens_on_Si": 0.33, "share_of_its_oxygens_on_Hf": 0.67}, "Rb": {"effective_coordination_number": 6.11, "oxygen_bond_angstrom": 2.888, "share_of_its_oxygens_on_Si": 0.72, "share_of_its_oxygens_on_Hf": 0.41}}, "Si_O_Si_bridges": 43, "oxygens_on_one_Si": 11, "O_O_bonds": 0}, "structure_from_the_learned_potentials": {"cell_angstrom": [10.5, 10.5, 29.0], "elements": "O O Si O O O O Si O O O Si O O O Si O Si Si O O O O O O O Si O Si Si O O O Si O O Si O Si O Si O O O O Si O O Si O Si O O O O Si O O Si O O Si Si O O Si Si O Si Si O O O Hf O Hf O Hf Hf Hf Hf Hf O O O O O Hf O O O O O O O Hf O Hf O Hf O Hf O O Hf O Hf O Hf O O O Hf O O O O Hf O O O O O Hf O Hf Hf O O O Hf O Hf O O O O Hf O Hf O O O O Rb Rb Rb Ga O Ga Rb Rb O O O O O Rb", "tags": "01110110011110011111010011011001010100000110011000001100011110110000110111122212122222121112121122212221112212111122212212121121121111112222212111111111111111", "positions_angstrom": [[8.967, 6.445, 8.169], [9.823, 0.212, 13.295], [1.268, 2.908, 11.694], [5.014, 6.665, 9.818], [9.405, 0.626, 8.055], [6.041, 7.47, 12.114], [9.251, 4.967, 10.299], [9.169, 3.607, 6.3], [5.308, 5.463, 5.342], [5.351, 2.948, 13.362], [7.855, 9.276, 12.449], [6.88, 8.62, 11.342], [3.505, 7.499, 11.848], [7.286, 8.563, 7.933], [1.901, 3.538, 7.582], [2.19, 0.021, 11.066], [8.795, 0.38, 10.649], [2.041, 4.316, 8.962], [9.821, 10.394, 9.474], [2.897, 9.58, 9.766], [4.008, 9.13, 7.422], [3.604, 4.716, 9.121], [6.119, 5.39, 7.774], [0.86, 5.498, 8.842], [4.219, 9.146, 14.036], [7.485, 1.351, 12.838], [3.455, 10.267, 8.417], [7.562, 3.809, 12.015], [3.083, 8.427, 13.129], [6.698, 5.622, 6.222], [3.082, 10.198, 5.26], [0.783, 0.0, 10.062], [2.336, 0.606, 7.594], [8.621, 0.264, 12.297], [7.866, 4.524, 5.875], [10.2, 3.244, 12.03], [9.377, 0.523, 6.428], [7.292, 7.122, 5.866], [1.704, 3.716, 5.98], [3.676, 7.601, 5.126], [1.979, 0.696, 5.999], [2.04, 9.437, 12.352], [5.971, 9.782, 10.67], [3.804, 6.419, 7.306], [4.608, 0.813, 8.94], [5.455, 1.698, 16.572], [5.924, 1.998, 10.882], [8.884, 2.026, 5.976], [8.414, 7.812, 8.844], [9.402, 3.874, 7.885], [4.685, 5.792, 8.497], [0.396, 0.261, 5.851], [1.588, 3.4, 10.177], [2.203, 3.674, 12.752], [2.661, 4.949, 5.417], [9.754, 5.168, 8.79], [0.123, 4.007, 5.618], [9.336, 5.582, 12.912], [6.526, 2.562, 12.286], [4.732, 5.203, 12.113], [7.744, 7.706, 10.298], [7.172, 8.71, 6.299], [9.075, 4.438, 11.849], [3.769, 0.633, 11.432], [8.358, 9.813, 5.93], [4.127, 9.036, 5.805], [3.829, 6.07, 5.723], [2.122, 2.226, 5.423], [4.808, 6.636, 11.452], [5.085, 0.661, 10.502], [5.762, 9.239, 5.633], [9.685, 8.79, 9.073], [5.562, 4.44, 18.208], [7.197, 3.208, 18.394], [3.662, 8.216, 17.042], [3.834, 9.429, 22.339], [0.332, 5.548, 23.819], [2.081, 1.592, 23.442], [5.209, 8.719, 15.844], [7.329, 4.185, 22.349], [2.187, 5.71, 19.722], [2.082, 6.845, 23.447], [9.072, 5.595, 21.867], [7.334, 7.993, 23.874], [9.07, 0.344, 21.856], [0.332, 7.99, 23.87], [3.829, 9.903, 20.102], [0.331, 4.182, 22.344], [6.871, 2.523, 16.511], [1.903, 9.951, 18.167], [7.502, 1.549, 19.5], [5.584, 8.314, 22.058], [3.806, 4.436, 20.185], [2.081, 5.594, 21.864], [9.437, 7.239, 18.657], [7.608, 8.384, 18.218], [7.329, 2.74, 23.871], [7.331, 9.431, 22.339], [9.078, 3.068, 22.055], [8.998, 5.538, 19.616], [9.081, 8.315, 22.055], [0.33, 9.43, 22.34], [7.326, 0.298, 23.813], [0.367, 4.878, 20.114], [5.522, 5.704, 19.816], [0.266, 9.634, 20.255], [9.077, 1.594, 23.441], [5.58, 3.068, 22.058], [1.801, 0.666, 19.741], [5.583, 5.597, 21.865], [0.981, 7.388, 16.522], [2.214, 7.474, 14.122], [3.727, 3.487, 18.022], [7.41, 9.558, 20.182], [3.833, 0.295, 23.812], [2.083, 3.065, 22.052], [0.332, 2.738, 23.864], [9.18, 0.37, 19.765], [5.579, 0.345, 21.854], [3.832, 7.989, 23.869], [8.776, 4.307, 18.084], [2.082, 8.315, 22.055], [7.11, 6.768, 19.31], [5.583, 6.844, 23.452], [1.723, 7.565, 19.277], [5.751, 0.216, 19.65], [5.579, 1.591, 23.442], [9.178, 9.763, 17.999], [2.597, 5.125, 17.792], [0.323, 0.297, 23.812], [0.459, 8.461, 18.024], [0.091, 1.666, 19.531], [2.894, 6.556, 15.784], [4.801, 6.861, 15.307], [7.158, 8.187, 16.318], [2.747, 2.216, 19.07], [7.328, 5.548, 23.829], [9.08, 6.845, 23.451], [3.828, 2.737, 23.871], [3.832, 4.181, 22.346], [2.079, 0.342, 21.859], [5.291, 1.676, 18.279], [3.831, 5.547, 23.821], [4.137, 2.593, 16.285], [2.893, 1.073, 14.247], [8.391, 0.509, 15.475], [0.818, 7.328, 10.945], [3.877, 4.163, 13.342], [5.491, 0.3, 15.845], [3.374, 8.564, 18.809], [0.316, 4.213, 14.819], [9.948, 8.049, 14.09], [3.131, 4.802, 14.922], [4.089, 7.02, 19.656], [5.785, 9.366, 18.22], [1.536, 1.36, 11.848], [7.288, 4.36, 20.242], [6.871, 5.48, 14.333]]}, "structure_after_r2SCAN": {"cell_angstrom": [10.5, 10.5, 29.0], "elements": "O O Si O O O O Si O O O Si O O O Si O Si Si O O O O O O O Si O Si Si O O O Si O O Si O Si O Si O O O O Si O O Si O Si O O O O Si O O Si O O Si Si O O Si Si O Si Si O O O Hf O Hf O Hf Hf Hf Hf Hf O O O O O Hf O O O O O O O Hf O Hf O Hf O Hf O O Hf O Hf O Hf O O O Hf O O O O Hf O O O O O Hf O Hf Hf O O O Hf O Hf O O O O Hf O Hf O O O O Rb Rb Rb Ga O Ga Rb Rb O O O O O Rb", "tags": "01110110011110011111010011011001010100000110011000001100011110110000110111122212122222121112121122212221112212111122212212121121121111112222212111111111111111", "positions_angstrom": [[8.967, 6.445, 8.169], [9.84, 0.124, 13.244], [1.308, 2.959, 11.768], [5.078, 6.616, 9.821], [9.405, 0.626, 8.055], [6.002, 7.453, 12.105], [9.28, 4.972, 10.302], [9.169, 3.607, 6.3], [5.308, 5.463, 5.342], [5.462, 2.99, 13.322], [7.772, 9.282, 12.45], [6.836, 8.606, 11.322], [3.489, 7.559, 11.618], [7.286, 8.563, 7.933], [1.901, 3.538, 7.582], [2.151, 0.091, 11.002], [8.777, 0.326, 10.639], [2.042, 4.323, 8.966], [9.815, 10.397, 9.451], [2.854, 9.603, 9.748], [4.008, 9.13, 7.422], [3.603, 4.724, 9.123], [6.119, 5.39, 7.774], [0.86, 5.498, 8.842], [4.163, 9.202, 13.78], [7.576, 1.385, 12.821], [3.455, 10.267, 8.417], [7.6, 3.814, 11.953], [3.038, 8.458, 12.884], [6.698, 5.622, 6.222], [3.082, 10.198, 5.26], [0.77, 0.118, 10.009], [2.336, 0.606, 7.594], [8.608, 0.215, 12.276], [7.866, 4.524, 5.875], [10.249, 3.334, 12.129], [9.377, 0.523, 6.428], [7.292, 7.122, 5.866], [1.704, 3.716, 5.98], [3.676, 7.601, 5.126], [1.979, 0.696, 5.999], [1.949, 9.464, 12.232], [5.912, 9.757, 10.668], [3.804, 6.419, 7.306], [4.608, 0.813, 8.94], [5.568, 1.982, 15.884], [5.962, 1.96, 10.875], [8.884, 2.026, 5.976], [8.414, 7.812, 8.844], [9.402, 3.874, 7.885], [4.685, 5.792, 8.497], [0.396, 0.261, 5.851], [1.648, 3.494, 10.273], [2.216, 3.633, 12.926], [2.661, 4.949, 5.417], [9.754, 5.168, 8.79], [0.123, 4.007, 5.618], [9.286, 5.657, 12.879], [6.595, 2.558, 12.24], [4.604, 5.249, 12.196], [7.741, 7.71, 10.303], [7.172, 8.71, 6.299], [9.092, 4.478, 11.844], [3.724, 0.686, 11.39], [8.358, 9.813, 5.93], [4.127, 9.036, 5.805], [3.829, 6.07, 5.723], [2.122, 2.226, 5.423], [4.776, 6.615, 11.425], [5.066, 0.66, 10.497], [5.762, 9.239, 5.633], [9.694, 8.787, 9.077], [5.443, 4.844, 17.645], [7.108, 3.663, 17.83], [3.584, 8.836, 16.557], [3.802, 10.007, 21.813], [0.301, 6.126, 23.293], [2.049, 2.17, 22.916], [5.309, 9.042, 15.495], [7.298, 4.763, 21.823], [2.16, 6.189, 19.226], [2.051, 7.422, 22.921], [9.04, 6.173, 21.341], [7.302, 8.571, 23.348], [9.038, 0.922, 21.33], [0.3, 8.568, 23.343], [3.796, 10.463, 19.568], [0.3, 4.76, 21.818], [6.889, 2.964, 15.953], [1.832, 10.55, 17.641], [7.446, 2.063, 18.984], [5.553, 8.892, 21.532], [3.758, 4.98, 19.747], [2.049, 6.172, 21.337], [9.445, 7.71, 18.23], [7.637, 8.823, 17.796], [7.298, 3.318, 23.345], [7.3, 10.009, 21.813], [9.047, 3.646, 21.529], [8.946, 5.983, 19.084], [9.049, 8.892, 21.529], [0.299, 10.008, 21.814], [7.295, 0.876, 23.287], [0.327, 5.358, 19.613], [5.463, 6.132, 19.265], [0.257, 10.223, 19.732], [9.046, 2.172, 22.915], [5.548, 3.646, 21.531], [1.794, 1.333, 19.132], [5.552, 6.175, 21.339], [1.029, 7.929, 16.214], [2.195, 7.427, 13.834], [3.691, 3.974, 16.973], [7.395, 10.095, 19.674], [3.802, 0.873, 23.286], [2.052, 3.643, 21.526], [0.3, 3.316, 23.338], [9.15, 0.926, 19.244], [5.547, 0.923, 21.327], [3.801, 8.567, 23.343], [8.69, 4.783, 17.514], [2.05, 8.893, 21.529], [7.106, 7.21, 18.873], [5.552, 7.422, 22.926], [1.746, 8.107, 18.896], [5.729, 0.703, 19.067], [5.548, 2.169, 22.916], [9.161, 10.263, 17.528], [2.504, 5.656, 17.325], [0.292, 0.875, 23.286], [0.444, 9.009, 17.675], [0.041, 2.232, 18.919], [2.934, 6.986, 15.619], [4.874, 7.099, 15.342], [7.248, 8.452, 15.945], [2.646, 2.813, 18.153], [7.297, 6.126, 23.303], [9.049, 7.423, 22.925], [3.797, 3.315, 23.345], [3.8, 4.759, 21.82], [2.047, 0.92, 21.333], [5.297, 2.057, 17.611], [3.8, 6.125, 23.295], [4.164, 2.668, 15.504], [2.228, 0.781, 14.436], [9.015, 1.467, 15.22], [0.719, 7.337, 10.938], [3.921, 4.077, 13.43], [5.823, 0.547, 15.322], [3.36, 9.077, 18.342], [0.384, 4.739, 14.808], [9.69, 8.076, 14.094], [3.285, 4.944, 15.058], [4.114, 7.508, 19.064], [5.773, 9.757, 17.732], [1.501, 1.401, 11.861], [7.232, 4.818, 19.7], [6.832, 5.633, 14.203]]}, "run_times": ["melt and quench of 2 cells with the learned potential PET-MAD, 64 runs (158 atoms): 2,617 to 5,335 s each on 4 vCPUs (AMD EPYC, Intel Xeon).", "r²SCAN relaxation, 125 runs (158 atoms): 124 to 1,173 s each on 16 vCPUs (AMD EPYC, Intel Xeon).", "HSE06 single point, 4 runs (158 atoms): 615 to 832 s each on 16 vCPUs (Intel Xeon)."]}